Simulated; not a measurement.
{"material": "CaAg on Ge(111)", "family": "metallic compounds on silicon and germanium", "design": {"semiconductor": "Ge", "face": "(111)", "contact": "CaAg"}, "name": "CaAg on Ge(111)", "semiconductor": "Ge", "semiconductor_face": "(111)", "contact": "CaAg", "contact_structure": "relaxed from COD 1509163", "contact_space_group": "Cmcm", "spin": "none, so any magnetic order is left out", "terminating_element": null, "segregated_element": null, "method": "Periodic cells of alternating semiconductor and contact, each with two interfaces and its own orientation of the contact, which takes the strain. The learned potential PET-MAD chose each cell's endings and arrangement. Our DFT code then relaxed all but the semiconductor's middle in r²SCAN (PAW, 480 eV). A barrier joins r²SCAN's Fermi level to the bulk's HSE06 band edges through the electrostatic potential in that middle, with spin–orbit coupling in the valence edge. It and the interface energy are means of the cell's two interfaces. The interface energy is against the bulk semiconductor and the strained contact, whose strain energy is the learned potential's, at the chemical potentials given, which are in the middle of any range that is left free, and against the pure element for any added atoms. That with no reservoir has each cell at the potentials that favour it least, of those that the two crystals allow. A relaxation has settled once its forces are under 0.12 eV/Å and the next step promises under 0.03 eV, or once they are under 0.35 eV/Å and two steps have gained under 0.03 eV.", "check_against_measurements": {"summary": "This method failed its comparison with measurements on such contacts. Against published barriers of 12 compound contacts on Si and Ge, half of them sputtered nitrides and most with one reading, it was 0.30 eV off (root mean square). The difference between two contacts was 0.36 eV off, which is worse than the 0.26 eV of predicting none, and had the right sign in only 7 of 18 pairs that differ by 0.2 eV or more. Three of the nitrides, including the worst miss, had an amorphous layer at the interface, which the calculation lacks, but it fails without them too. SiGe and interface energies are unchecked. So these values are this method's, and aren't known to be a real contact's.", "properties": {}}, "known_limit": "In the comparison with measurements, six of the seven contacts on Ge whose electron barriers were calculated under 0.35 eV measure 0.49 to 0.60 eV. So a low calculated electron barrier on Ge, or a high one for holes, is probably not a real contact's.", "notes": ["every interface is clean and at 0 K; the search lets the outer 3 to 4 Å of each crystal mix, which for a reactive metal can take up most or all of the contact, as that may be only 11 Å thick", "the search is short and can miss the lowest arrangement, and the barriers have no image lowering or band bending", "the k-mesh is shifted to leave out the zone's centre, so states at a band's very edge aren't sampled; a negative barrier means that the Fermi level lies in the band, and its size is rough", "VASP supplied the band edges' small steps from the k-mesh to the true extrema, and the spin–orbit shift"], "caution": "Some of these results are doubtful; see the notes after them.", "electron_barrier_eV": 0.5, "hole_barrier_eV": 0.15, "hse06_band_gap_eV": 0.65, "interface_energy_J_per_m2": -0.44, "interface_energy_with_no_reservoir_J_per_m2": -0.25, "values_are": "means over the cells", "cells_without_a_result": 0, "barrier_standard_error_eV": 0.07, "barrier_standard_error_is": "from these cells' scatter", "chemical_potentials_against_the_elements_eV": {"Ge": 0.0, "Ca": -0.31, "Ag": -0.31}, "cells": [{"contact_face": "(130)", "contact_strains_percent": [0.3, -4.0], "area_angstrom2": 111.6, "formula": "Ag23Ca32Ge107", "electron_barrier_eV": 0.7, "hole_barrier_eV": -0.05, "interface_energy_J_per_m2": -0.59, "rough_electron_barriers_at_the_semiconductors_upper_and_lower_faces_from_the_field_in_its_middle_eV": [0.78, 0.61], "k_mesh": [4, 2, 1], "largest_force_eV_per_angstrom": 0.101, "relaxation_settled": true, "thickest_mixed_layer_angstrom": 2.8, "contact_atoms": 55, "contact_atoms_over_3.6_angstrom_from_the_semiconductors": 16, "structure_from_the_learned_potential": {"lattice_angstrom": [[8.027, 0.0, 0.0], [0.0, 13.902, 0.0], [0.232, 5.648, 34.642]], "species": ["Ca", "Ca", "Ca", "Ag", "Ag", "Ag", "Ge", "Ge", "Ge", "Ag", "Ge", "Ag", "Ca", "Ca", "Ca", "Ca", "Ca", "Ca", "Ca", "Ge", "Ge", "Ge", "Ge", "Ge", "Ge", "Ge", "Ge", "Ge", "Ge", "Ge", "Ge", "Ge", "Ge", "Ge", "Ge", "Ge", "Ge", "Ge", "Ge", "Ge", "Ge", "Ge", "Ge", "Ge", "Ge", "Ge", "Ge", "Ge", "Ge", "Ge", "Ge", "Ge", "Ge", "Ge", "Ge", "Ge", "Ge", "Ge", "Ge", "Ge", "Ge", "Ge", "Ge", "Ge", "Ge", "Ge", "Ge", "Ge", "Ge", "Ge", "Ge", "Ge", "Ge", "Ge", "Ge", "Ge", "Ge", "Ge", "Ge", "Ge", "Ge", "Ge", "Ge", "Ge", "Ge", "Ge", "Ge", "Ge", "Ge", "Ge", "Ge", "Ge", "Ge", "Ge", "Ge", "Ge", "Ge", "Ge", "Ge", "Ge", "Ge", "Ge", "Ge", "Ge", "Ge", "Ge", "Ge", "Ge", "Ge", "Ge", "Ge", "Ge", "Ge", "Ge", "Ge", "Ag", "Ca", "Ca", "Ca", "Ca", "Ca", "Ge", "Ge", "Ca", "Ge", "Ca", "Ge", "Ge", "Ag", "Ge", "Ge", "Ag", "Ag", "Ag", "Ag", "Ca", "Ca", "Ca", "Ca", "Ca", "Ca", "Ag", "Ag", "Ag", "Ag", "Ag", "Ag", "Ca", "Ca", "Ca", "Ca", "Ca", "Ca", "Ag", "Ag", "Ag", "Ag", "Ag", "Ag", "Ca", "Ca", "Ca"], "cartesian_positions_angstrom": [[5.615, 4.153, -14.009], [5.513, 13.788, -14.257], [5.515, 9.27, -14.178], [2.397, 4.302, -13.361], [2.571, -0.119, -13.449], [2.406, 9.208, -13.306], [8.044, 13.712, -12.75], [3.913, 11.456, -12.865], [5.926, 6.795, -12.532], [2.27, 6.775, -11.867], [6.747, 1.984, -12.275], [4.334, 1.259, -11.613], [7.868, 4.894, -10.966], [8.004, 8.795, -10.95], [1.391, 1.748, -10.949], [4.147, 4.647, -10.762], [2.039, 12.38, -10.699], [4.137, 9.04, -10.718], [6.05, 12.737, -10.743], [3.989, 0.125, -8.865], [6.077, 3.466, -8.8], [6.093, 10.383, -8.796], [1.996, 10.265, -8.728], [2.02, 3.559, -8.715], [0.005, 6.891, -8.687], [3.973, 6.87, -8.705], [0.056, 13.882, -8.743], [4.024, 11.582, -7.886], [6.057, 1.163, -7.851], [6.009, 8.064, -7.81], [0.047, 11.549, -7.794], [2.012, 1.214, -7.784], [-0.007, 4.614, -7.743], [1.999, 8.007, -7.745], [4.073, 4.593, -7.732], [6.02, 8.11, -5.325], [2.007, 8.11, -5.325], [8.027, 11.585, -5.325], [6.02, 1.158, -5.325], [4.013, 11.585, -5.325], [2.007, 1.158, -5.325], [8.027, 4.634, -5.325], [4.013, 4.634, -5.325], [0.0, 9.268, -4.506], [4.013, 9.268, -4.506], [2.007, 12.744, -4.506], [0.0, 2.317, -4.506], [6.02, 12.744, -4.506], [4.013, 2.317, -4.506], [2.007, 5.793, -4.506], [6.02, 5.793, -4.506], [8.027, 9.268, -2.048], [4.013, 9.268, -2.048], [2.007, 12.744, -2.048], [8.027, 2.317, -2.048], [6.02, 12.744, -2.048], [4.013, 2.317, -2.048], [2.007, 5.793, -2.048], [6.02, 5.793, -2.048], [2.007, 10.427, -1.229], [6.02, 10.427, -1.229], [4.013, 13.902, -1.229], [2.007, 3.476, -1.229], [0.0, 13.902, -1.229], [6.02, 3.476, -1.229], [4.013, 6.951, -1.229], [0.0, 6.951, -1.229], [2.007, 10.427, 1.229], [6.02, 10.427, 1.229], [4.013, 13.902, 1.229], [2.007, 3.476, 1.229], [8.027, 13.902, 1.229], [6.02, 3.476, 1.229], [4.013, 6.951, 1.229], [8.027, 6.951, 1.229], [4.013, 11.585, 2.048], [0.0, 11.585, 2.048], [6.02, 1.158, 2.048], [4.013, 4.634, 2.048], [2.007, 1.158, 2.048], [0.0, 4.634, 2.048], [6.02, 8.11, 2.048], [2.007, 8.11, 2.048], [4.013, 11.585, 4.506], [8.027, 11.585, 4.506], [6.02, 1.158, 4.506], [4.013, 4.634, 4.506], [2.007, 1.158, 4.506], [8.027, 4.634, 4.506], [6.02, 8.11, 4.506], [2.007, 8.11, 4.506], [6.02, 12.744, 5.325], [2.007, 12.744, 5.325], [0.0, 2.317, 5.325], [6.02, 5.793, 5.325], [4.013, 2.317, 5.325], [2.007, 5.793, 5.325], [0.0, 9.268, 5.325], [4.013, 9.268, 5.325], [4.011, 2.398, 7.732], [4.06, 9.219, 7.774], [2.077, 12.752, 7.802], [7.988, 9.358, 7.808], [6.006, 12.787, 7.782], [8.031, 2.272, 7.779], [1.912, 5.799, 7.804], [6.022, 5.737, 7.83], [2.118, 10.351, 8.709], [8.063, 13.858, 8.693], [4.046, 0.138, 8.681], [3.99, 6.904, 8.711], [1.962, 3.453, 8.712], [7.917, 7.082, 8.804], [5.925, 10.484, 8.752], [6.05, 3.408, 8.801], [2.151, 9.102, 11.159], [3.614, 12.576, 11.114], [0.082, 11.403, 10.473], [3.839, 2.505, 10.852], [1.58, 5.531, 10.837], [-0.4, 1.526, 11.146], [3.926, 7.143, 11.227], [7.89, 7.956, 11.56], [6.23, 5.459, 11.103], [6.36, 12.547, 12.572], [5.307, 9.67, 11.679], [2.602, 10.628, 13.162], [5.182, 0.834, 13.211], [2.336, 0.92, 12.903], [0.932, 12.659, 13.22], [1.287, 3.351, 12.957], [3.709, 4.948, 12.867], [6.173, 7.6, 13.711], [6.161, 3.34, 13.48], [6.622, 12.366, 15.121], [3.04, 7.77, 14.047], [3.492, 12.724, 14.914], [3.456, 2.83, 15.038], [0.078, 9.876, 14.515], [0.009, 1.215, 14.893], [0.196, 5.388, 14.787], [4.96, 10.039, 15.032], [5.357, 0.716, 16.336], [5.143, 5.448, 15.205], [0.819, 12.425, 16.855], [1.282, 3.16, 17.254], [1.025, 7.821, 16.672], [5.889, 12.188, 17.987], [6.131, 3.413, 17.319], [5.948, 7.86, 17.039], [2.897, 10.124, 17.784], [2.814, 0.552, 18.168], [3.03, 5.734, 17.581], [-0.113, 10.022, 18.04], [-0.263, 0.874, 18.072], [-0.039, 5.571, 18.025], [3.964, 12.346, 20.383], [3.715, 3.272, 19.19], [3.796, 7.814, 19.776], [0.713, 12.388, 20.281], [0.88, 3.179, 20.248], [0.794, 7.778, 19.997]]}, "structure_relaxed_in_r2scan": {"lattice_angstrom": [[8.027, 0.0, 0.0], [0.0, 13.902, 0.0], [0.237, 5.66, 34.666]], "species": ["Ca", "Ca", "Ca", "Ag", "Ag", "Ag", "Ge", "Ge", "Ge", "Ag", "Ge", "Ag", "Ca", "Ca", "Ca", "Ca", "Ca", "Ca", "Ca", "Ge", "Ge", "Ge", "Ge", "Ge", "Ge", "Ge", "Ge", "Ge", "Ge", "Ge", "Ge", "Ge", "Ge", "Ge", "Ge", "Ge", "Ge", "Ge", "Ge", "Ge", "Ge", "Ge", "Ge", "Ge", "Ge", "Ge", "Ge", "Ge", "Ge", "Ge", "Ge", "Ge", "Ge", "Ge", "Ge", "Ge", "Ge", "Ge", "Ge", "Ge", "Ge", "Ge", "Ge", "Ge", "Ge", "Ge", "Ge", "Ge", "Ge", "Ge", "Ge", "Ge", "Ge", "Ge", "Ge", "Ge", "Ge", "Ge", "Ge", "Ge", "Ge", "Ge", "Ge", "Ge", "Ge", "Ge", "Ge", "Ge", "Ge", "Ge", "Ge", "Ge", "Ge", "Ge", "Ge", "Ge", "Ge", "Ge", "Ge", "Ge", "Ge", "Ge", "Ge", "Ge", "Ge", "Ge", "Ge", "Ge", "Ge", "Ge", "Ge", "Ge", "Ge", "Ge", "Ge", "Ag", "Ca", "Ca", "Ca", "Ca", "Ca", "Ge", "Ge", "Ca", "Ge", "Ca", "Ge", "Ge", "Ag", "Ge", "Ge", "Ag", "Ag", "Ag", "Ag", "Ca", "Ca", "Ca", "Ca", "Ca", "Ca", "Ag", "Ag", "Ag", "Ag", "Ag", "Ag", "Ca", "Ca", "Ca", "Ca", "Ca", "Ca", "Ag", "Ag", "Ag", "Ag", "Ag", "Ag", "Ca", "Ca", "Ca"], "cartesian_positions_angstrom": [[5.63, 4.129, -13.984], [5.526, 13.739, -14.256], [5.541, 9.271, -14.173], [2.398, 4.329, -13.374], [2.587, -0.126, -13.448], [2.412, 9.209, -13.296], [8.081, 13.673, -12.773], [3.912, 11.451, -12.868], [5.942, 6.781, -12.53], [2.191, 6.783, -11.863], [6.747, 1.9, -12.319], [4.334, 1.227, -11.549], [7.849, 4.904, -10.93], [7.992, 8.775, -10.9], [1.357, 1.724, -10.913], [4.117, 4.718, -10.76], [2.055, 12.353, -10.678], [4.138, 9.024, -10.689], [6.074, 12.733, -10.691], [3.984, 0.118, -8.841], [6.05, 3.461, -8.799], [6.098, 10.373, -8.764], [1.981, 10.254, -8.714], [2.006, 3.562, -8.704], [-0.002, 6.892, -8.674], [3.97, 6.877, -8.695], [0.066, 13.874, -8.722], [4.012, 11.57, -7.893], [6.052, 1.163, -7.846], [6.004, 8.056, -7.793], [0.048, 11.552, -7.789], [2.013, 1.213, -7.781], [-0.03, 4.612, -7.744], [1.995, 7.996, -7.74], [4.064, 4.591, -7.733], [6.02, 8.11, -5.325], [2.007, 8.11, -5.325], [8.027, 11.585, -5.325], [6.02, 1.158, -5.325], [4.013, 11.585, -5.325], [2.007, 1.158, -5.325], [8.027, 4.634, -5.325], [4.013, 4.634, -5.325], [0.0, 9.268, -4.506], [4.013, 9.268, -4.506], [2.007, 12.744, -4.506], [0.0, 2.317, -4.506], [6.02, 12.744, -4.506], [4.013, 2.317, -4.506], [2.007, 5.793, -4.506], [6.02, 5.793, -4.506], [8.027, 9.268, -2.048], [4.013, 9.268, -2.048], [2.007, 12.744, -2.048], [8.027, 2.317, -2.048], [6.02, 12.744, -2.048], [4.013, 2.317, -2.048], [2.007, 5.793, -2.048], [6.02, 5.793, -2.048], [2.007, 10.427, -1.229], [6.02, 10.427, -1.229], [4.013, 13.902, -1.229], [2.007, 3.476, -1.229], [0.0, 13.902, -1.229], [6.02, 3.476, -1.229], [4.013, 6.951, -1.229], [0.0, 6.951, -1.229], [2.007, 10.427, 1.229], [6.02, 10.427, 1.229], [4.013, 13.902, 1.229], [2.007, 3.476, 1.229], [8.027, 13.902, 1.229], [6.02, 3.476, 1.229], [4.013, 6.951, 1.229], [8.027, 6.951, 1.229], [4.013, 11.585, 2.048], [0.0, 11.585, 2.048], [6.02, 1.158, 2.048], [4.013, 4.634, 2.048], [2.007, 1.158, 2.048], [0.0, 4.634, 2.048], [6.02, 8.11, 2.048], [2.007, 8.11, 2.048], [4.013, 11.585, 4.506], [8.027, 11.585, 4.506], [6.02, 1.158, 4.506], [4.013, 4.634, 4.506], [2.007, 1.158, 4.506], [8.027, 4.634, 4.506], [6.02, 8.11, 4.506], [2.007, 8.11, 4.506], [6.02, 12.744, 5.325], [2.007, 12.744, 5.325], [0.0, 2.317, 5.325], [6.02, 5.793, 5.325], [4.013, 2.317, 5.325], [2.007, 5.793, 5.325], [0.0, 9.268, 5.325], [4.013, 9.268, 5.325], [4.026, 2.423, 7.733], [4.031, 9.216, 7.782], [2.062, 12.767, 7.805], [7.976, 9.314, 7.83], [5.994, 12.779, 7.788], [8.032, 2.309, 7.758], [1.914, 5.788, 7.764], [6.04, 5.763, 7.798], [2.08, 10.351, 8.716], [8.048, 13.917, 8.647], [4.039, 0.165, 8.671], [3.977, 6.893, 8.684], [1.967, 3.468, 8.695], [7.964, 7.009, 8.751], [5.907, 10.456, 8.78], [6.072, 3.464, 8.788], [2.006, 9.129, 11.15], [3.724, 12.375, 10.93], [0.049, 11.611, 10.376], [3.891, 2.503, 10.809], [1.522, 5.543, 10.824], [-0.306, 1.689, 11.053], [3.828, 7.197, 11.18], [8.104, 7.7, 12.561], [6.222, 5.705, 11.056], [6.39, 12.509, 12.669], [5.522, 9.521, 11.767], [2.685, 10.666, 13.113], [5.254, 0.806, 13.215], [2.44, 0.9, 12.844], [1.077, 12.663, 13.087], [1.406, 3.345, 12.952], [3.716, 4.933, 12.79], [6.091, 7.754, 14.155], [6.114, 3.359, 13.414], [6.594, 12.367, 15.215], [2.933, 7.794, 13.969], [3.512, 12.737, 14.894], [3.47, 2.799, 15.033], [0.184, 10.011, 14.589], [0.031, 1.159, 14.789], [0.186, 5.392, 14.693], [4.931, 10.075, 15.273], [5.382, 0.726, 16.362], [5.07, 5.44, 15.172], [0.815, 12.464, 16.889], [1.266, 3.141, 17.16], [0.968, 7.832, 16.686], [5.882, 12.208, 18.093], [6.156, 3.426, 17.259], [5.943, 7.845, 17.204], [2.878, 10.14, 17.815], [2.811, 0.566, 18.163], [3.028, 5.73, 17.606], [-0.105, 10.06, 18.04], [-0.271, 0.896, 18.066], [-0.007, 5.549, 17.99], [3.973, 12.389, 20.473], [3.792, 3.254, 19.168], [3.811, 7.823, 19.847], [0.727, 12.412, 20.295], [0.922, 3.202, 20.162], [0.8, 7.78, 19.973]]}}, {"contact_face": "(110)", "contact_strains_percent": [5.9, -5.1], "area_angstrom2": 111.6, "formula": "Ag24Ca33Ge117", "electron_barrier_eV": 0.36, "hole_barrier_eV": 0.29, "interface_energy_J_per_m2": -0.44, "k_mesh": [4, 2, 1], "largest_force_eV_per_angstrom": 0.041, "relaxation_settled": true, "thickest_mixed_layer_angstrom": 3.1, "contact_atoms": 57, "contact_atoms_over_3.6_angstrom_from_the_semiconductors": 26, "structure_from_the_learned_potential": {"lattice_angstrom": [[-8.027, 0.0, 0.0], [4.013, -13.902, 0.0], [-3.184, -0.594, 37.794]], "species": ["Ag", "Ag", "Ag", "Ag", "Ag", "Ag", "Ag", "Ag", "Ge", "Ca", "Ca", "Ca", "Ca", "Ca", "Ca", "Ca", "Ca", "Ge", "Ge", "Ge", "Ge", "Ge", "Ge", "Ge", "Ge", "Ge", "Ge", "Ge", "Ge", "Ge", "Ge", "Ge", "Ge", "Ge", "Ge", "Ge", "Ge", "Ge", "Ge", "Ge", "Ge", "Ge", "Ge", "Ge", "Ge", "Ge", "Ge", "Ge", "Ge", "Ge", "Ge", "Ge", "Ge", "Ge", "Ge", "Ge", "Ge", "Ge", "Ge", "Ge", "Ge", "Ge", "Ge", "Ge", "Ge", "Ge", "Ge", "Ge", "Ge", "Ge", "Ge", "Ge", "Ge", "Ge", "Ge", "Ge", "Ge", "Ge", "Ge", "Ge", "Ge", "Ge", "Ge", "Ge", "Ge", "Ge", "Ge", "Ge", "Ge", "Ge", "Ge", "Ge", "Ge", "Ge", "Ge", "Ge", "Ge", "Ge", "Ge", "Ge", "Ge", "Ge", "Ge", "Ge", "Ge", "Ge", "Ge", "Ge", "Ge", "Ge", "Ge", "Ge", "Ge", "Ge", "Ge", "Ge", "Ge", "Ge", "Ge", "Ge", "Ge", "Ge", "Ge", "Ge", "Ge", "Ge", "Ge", "Ge", "Ge", "Ca", "Ca", "Ca", "Ca", "Ge", "Ca", "Ge", "Ca", "Ca", "Ge", "Ca", "Ca", "Ag", "Ag", "Ge", "Ag", "Ag", "Ag", "Ag", "Ag", "Ag", "Ca", "Ca", "Ca", "Ca", "Ca", "Ca", "Ca", "Ca", "Ag", "Ag", "Ag", "Ag", "Ag", "Ag", "Ag", "Ag", "Ca", "Ca", "Ca", "Ca", "Ca", "Ca", "Ca", "Ca"], "cartesian_positions_angstrom": [[-2.346, -5.637, -16.576], [0.369, -9.062, -16.587], [-5.689, -1.934, -16.523], [3.164, -12.557, -16.647], [0.446, -11.8, -16.275], [-0.94, -1.585, -16.552], [-4.956, -4.687, -16.149], [-2.336, -8.355, -16.164], [-1.935, -13.189, -16.194], [-0.017, -6.885, -14.387], [-2.203, -3.462, -14.329], [2.246, -10.323, -14.332], [-1.843, -10.648, -14.225], [-4.003, -6.85, -14.071], [-6.221, -3.375, -13.932], [-3.966, -0.071, -14.105], [-3.934, -13.938, -14.09], [-1.98, -8.132, -12.126], [2.004, -8.1, -12.122], [-0.079, -4.664, -12.071], [-4.048, -4.604, -12.027], [0.081, -11.596, -12.078], [-3.978, -11.575, -12.097], [-1.981, -1.19, -12.057], [-5.999, -1.143, -11.977], [-0.006, -6.973, -11.106], [-4.0, -6.96, -11.069], [-2.033, -3.481, -11.054], [-1.958, -10.434, -11.103], [2.048, -10.408, -11.104], [-6.068, -3.482, -10.993], [-3.969, 0.005, -11.033], [-4.006, -13.881, -11.039], [0.003, -6.962, -8.636], [-4.006, -6.958, -8.612], [-1.986, -10.426, -8.634], [-2.011, -3.482, -8.601], [2.025, -10.416, -8.634], [-6.032, -3.486, -8.56], [-3.996, 0.005, -8.587], [-8.024, 0.011, -8.591], [-1.997, -5.801, -7.791], [-3.995, -9.275, -7.794], [-6.022, -5.813, -7.786], [0.014, -9.27, -7.794], [-4.012, -2.318, -7.782], [-0.012, -2.312, -7.781], [-1.996, -12.736, -7.789], [2.016, -12.725, -7.783], [0.0, -2.317, -5.325], [2.007, -12.744, -5.325], [0.0, -9.268, -5.325], [-4.013, -2.317, -5.325], [-2.007, -12.744, -5.325], [-4.013, -9.268, -5.325], [-6.02, -5.793, -5.325], [-2.007, -5.793, -5.325], [-6.02, -1.158, -4.506], [-4.013, -11.585, -4.506], [2.007, -8.11, -4.506], [-2.007, -1.158, -4.506], [0.0, -11.585, -4.506], [-2.007, -8.11, -4.506], [-4.013, -4.634, -4.506], [0.0, -4.634, -4.506], [-6.02, -1.158, -2.048], [-4.013, -11.585, -2.048], [2.007, -8.11, -2.048], [-2.007, -1.158, -2.048], [0.0, -11.585, -2.048], [-2.007, -8.11, -2.048], [-4.013, -4.634, -2.048], [0.0, -4.634, -2.048], [-4.013, 0.0, -1.229], [-2.007, -10.427, -1.229], [-4.013, -6.951, -1.229], [0.0, 0.0, -1.229], [2.007, -10.427, -1.229], [0.0, -6.951, -1.229], [-2.007, -3.476, -1.229], [-6.02, -3.476, -1.229], [-4.013, 0.0, 1.229], [-2.007, -10.427, 1.229], [-4.013, -6.951, 1.229], [0.0, 0.0, 1.229], [2.007, -10.427, 1.229], [0.0, -6.951, 1.229], [-2.007, -3.476, 1.229], [-6.02, -3.476, 1.229], [2.007, -12.744, 2.048], [0.0, -9.268, 2.048], [-2.007, -5.793, 2.048], [-2.007, -12.744, 2.048], [-4.013, -9.268, 2.048], [-6.02, -5.793, 2.048], [0.0, -2.317, 2.048], [-4.013, -2.317, 2.048], [2.007, -12.744, 4.506], [0.0, -9.268, 4.506], [-2.007, -5.793, 4.506], [-2.007, -12.744, 4.506], [-4.013, -9.268, 4.506], [-6.02, -5.793, 4.506], [0.0, -2.317, 4.506], [-4.013, -2.317, 4.506], [-4.013, -11.585, 5.325], [2.007, -8.11, 5.325], [0.0, -4.634, 5.325], [0.0, -11.585, 5.325], [-2.007, -8.11, 5.325], [-4.013, -4.634, 5.325], [-6.02, -1.158, 5.325], [-2.007, -1.158, 5.325], [1.918, -8.104, 7.747], [-2.059, -8.179, 7.754], [-6.063, -1.067, 7.755], [-0.058, -4.553, 7.815], [-3.84, -11.609, 7.799], [-2.07, -1.159, 7.819], [-4.06, -4.563, 7.847], [0.021, -11.585, 7.844], [2.17, -10.431, 8.563], [-4.066, -7.024, 8.615], [-0.147, -6.978, 8.656], [-6.054, -3.269, 8.772], [-0.036, -0.03, 8.788], [-4.091, -0.021, 8.808], [-2.07, -3.434, 8.869], [-1.906, -10.352, 8.924], [-6.297, -5.62, 10.214], [1.915, -12.8, 10.675], [-2.031, -5.919, 10.85], [0.589, -9.016, 10.859], [-4.711, -10.218, 10.889], [-2.204, -12.611, 10.843], [-4.464, -7.736, 11.06], [-4.144, -2.243, 11.258], [-0.125, -2.359, 11.12], [0.053, -4.885, 12.609], [-2.509, -9.321, 12.605], [-5.265, -5.988, 13.28], [-2.483, -4.158, 13.384], [2.897, -11.341, 13.27], [-0.107, -7.474, 13.356], [0.199, -13.373, 13.168], [-6.314, -0.731, 13.17], [-1.08, -0.268, 13.484], [-6.165, -3.355, 13.817], [0.075, -10.649, 13.633], [-2.653, -6.866, 14.322], [-0.276, -5.271, 15.471], [-3.637, -1.888, 15.096], [-5.612, -8.826, 15.002], [-2.447, -12.243, 14.952], [1.566, -12.317, 15.966], [-1.248, -8.784, 16.142], [-7.537, -1.762, 16.034], [-4.201, -5.217, 16.499], [-1.024, -13.975, 17.232], [-3.976, -10.442, 17.069], [-1.823, -3.468, 17.495], [1.265, -7.02, 17.443], [-4.585, -2.704, 18.215], [-3.792, -13.135, 17.654], [-1.547, -6.299, 18.043], [1.259, -9.769, 17.778], [0.954, -4.424, 19.059], [-2.321, -0.86, 18.972], [-4.15, -8.02, 18.942], [-1.347, -11.379, 18.882], [2.674, -11.42, 19.861], [-0.164, -8.061, 20.177], [-6.58, -0.936, 19.904], [-2.925, -4.716, 20.264]]}, "structure_relaxed_in_r2scan": {"lattice_angstrom": [[-8.027, 0.0, 0.0], [4.013, -13.902, 0.0], [-3.184, -0.593, 37.762]], "species": ["Ag", "Ag", "Ag", "Ag", "Ag", "Ag", "Ag", "Ag", "Ge", "Ca", "Ca", "Ca", "Ca", "Ca", "Ca", "Ca", "Ca", "Ge", "Ge", "Ge", "Ge", "Ge", "Ge", "Ge", "Ge", "Ge", "Ge", "Ge", "Ge", "Ge", "Ge", "Ge", "Ge", "Ge", "Ge", "Ge", "Ge", "Ge", "Ge", "Ge", "Ge", "Ge", "Ge", "Ge", "Ge", "Ge", "Ge", "Ge", "Ge", "Ge", "Ge", "Ge", "Ge", "Ge", "Ge", "Ge", "Ge", "Ge", "Ge", "Ge", "Ge", "Ge", "Ge", "Ge", "Ge", "Ge", "Ge", "Ge", "Ge", "Ge", "Ge", "Ge", "Ge", "Ge", "Ge", "Ge", "Ge", "Ge", "Ge", "Ge", "Ge", "Ge", "Ge", "Ge", "Ge", "Ge", "Ge", "Ge", "Ge", "Ge", "Ge", "Ge", "Ge", "Ge", "Ge", "Ge", "Ge", "Ge", "Ge", "Ge", "Ge", "Ge", "Ge", "Ge", "Ge", "Ge", "Ge", "Ge", "Ge", "Ge", "Ge", "Ge", "Ge", "Ge", "Ge", "Ge", "Ge", "Ge", "Ge", "Ge", "Ge", "Ge", "Ge", "Ge", "Ge", "Ge", "Ge", "Ge", "Ge", "Ca", "Ca", "Ca", "Ca", "Ge", "Ca", "Ge", "Ca", "Ca", "Ge", "Ca", "Ca", "Ag", "Ag", "Ge", "Ag", "Ag", "Ag", "Ag", "Ag", "Ag", "Ca", "Ca", "Ca", "Ca", "Ca", "Ca", "Ca", "Ca", "Ag", "Ag", "Ag", "Ag", "Ag", "Ag", "Ag", "Ag", "Ca", "Ca", "Ca", "Ca", "Ca", "Ca", "Ca", "Ca"], "cartesian_positions_angstrom": [[-2.359, -5.651, -16.567], [0.375, -9.064, -16.585], [-5.738, -1.936, -16.53], [3.145, -12.599, -16.652], [0.44, -11.782, -16.276], [-0.854, -1.604, -16.528], [-4.982, -4.714, -16.142], [-2.306, -8.344, -16.138], [-1.931, -13.152, -16.192], [-0.003, -6.878, -14.412], [-2.212, -3.475, -14.352], [2.244, -10.338, -14.334], [-1.841, -10.635, -14.216], [-4.001, -6.849, -14.084], [-6.252, -3.381, -13.952], [-3.979, -0.064, -14.112], [-3.925, -13.932, -14.092], [-1.992, -8.132, -12.092], [2.002, -8.106, -12.092], [-0.08, -4.663, -12.031], [-4.047, -4.608, -12.001], [0.075, -11.598, -12.048], [-3.979, -11.577, -12.062], [-1.995, -1.199, -12.035], [-5.997, -1.158, -11.949], [-0.012, -6.978, -11.1], [-4.007, -6.963, -11.064], [-2.036, -3.486, -11.045], [-1.963, -10.432, -11.085], [2.045, -10.413, -11.091], [-6.068, -3.493, -10.994], [-3.972, 0.002, -11.026], [-4.015, -13.892, -11.042], [0.004, -6.961, -8.632], [-4.009, -6.957, -8.609], [-1.99, -10.429, -8.625], [-2.012, -3.483, -8.596], [2.023, -10.419, -8.627], [-6.032, -3.488, -8.563], [-4.0, -0.001, -8.584], [-8.028, 0.003, -8.594], [-1.998, -5.8, -7.793], [-3.999, -9.273, -7.794], [-6.023, -5.81, -7.785], [0.012, -9.27, -7.797], [-4.013, -2.321, -7.782], [-0.012, -2.315, -7.781], [-2.001, -12.74, -7.792], [2.013, -12.73, -7.785], [0.0, -2.317, -5.325], [2.007, -12.744, -5.325], [0.0, -9.268, -5.325], [-4.013, -2.317, -5.325], [-2.007, -12.744, -5.325], [-4.013, -9.268, -5.325], [-6.02, -5.793, -5.325], [-2.007, -5.793, -5.325], [-6.02, -1.158, -4.506], [-4.013, -11.585, -4.506], [2.007, -8.11, -4.506], [-2.007, -1.158, -4.506], [0.0, -11.585, -4.506], [-2.007, -8.11, -4.506], [-4.013, -4.634, -4.506], [0.0, -4.634, -4.506], [-6.02, -1.158, -2.048], [-4.013, -11.585, -2.048], [2.007, -8.11, -2.048], [-2.007, -1.158, -2.048], [0.0, -11.585, -2.048], [-2.007, -8.11, -2.048], [-4.013, -4.634, -2.048], [0.0, -4.634, -2.048], [-4.013, 0.0, -1.229], [-2.007, -10.427, -1.229], [-4.013, -6.951, -1.229], [0.0, 0.0, -1.229], [2.007, -10.427, -1.229], [0.0, -6.951, -1.229], [-2.007, -3.476, -1.229], [-6.02, -3.476, -1.229], [-4.013, 0.0, 1.229], [-2.007, -10.427, 1.229], [-4.013, -6.951, 1.229], [0.0, 0.0, 1.229], [2.007, -10.427, 1.229], [0.0, -6.951, 1.229], [-2.007, -3.476, 1.229], [-6.02, -3.476, 1.229], [2.007, -12.744, 2.048], [0.0, -9.268, 2.048], [-2.007, -5.793, 2.048], [-2.007, -12.744, 2.048], [-4.013, -9.268, 2.048], [-6.02, -5.793, 2.048], [0.0, -2.317, 2.048], [-4.013, -2.317, 2.048], [2.007, -12.744, 4.506], [0.0, -9.268, 4.506], [-2.007, -5.793, 4.506], [-2.007, -12.744, 4.506], [-4.013, -9.268, 4.506], [-6.02, -5.793, 4.506], [0.0, -2.317, 4.506], [-4.013, -2.317, 4.506], [-4.013, -11.585, 5.325], [2.007, -8.11, 5.325], [0.0, -4.634, 5.325], [0.0, -11.585, 5.325], [-2.007, -8.11, 5.325], [-4.013, -4.634, 5.325], [-6.02, -1.158, 5.325], [-2.007, -1.158, 5.325], [1.93, -8.088, 7.746], [-2.054, -8.167, 7.754], [-6.065, -1.052, 7.758], [-0.056, -4.543, 7.803], [-3.864, -11.586, 7.806], [-2.064, -1.146, 7.812], [-4.058, -4.558, 7.843], [-0.014, -11.575, 7.843], [2.133, -10.424, 8.569], [-4.061, -7.008, 8.617], [-0.13, -6.955, 8.626], [-6.056, -3.261, 8.74], [-0.042, -0.011, 8.778], [-4.083, -0.007, 8.79], [-2.064, -3.418, 8.852], [-1.918, -10.333, 8.941], [-6.297, -5.583, 10.232], [1.899, -12.801, 10.73], [-2.011, -5.937, 10.832], [0.582, -8.969, 10.863], [-4.755, -10.215, 10.916], [-2.25, -12.598, 10.905], [-4.463, -7.734, 11.046], [-4.165, -2.216, 11.267], [-0.157, -2.349, 11.169], [0.045, -4.87, 12.614], [-2.515, -9.333, 12.615], [-5.318, -6.072, 13.322], [-2.55, -4.2, 13.367], [2.934, -11.371, 13.277], [-0.131, -7.45, 13.368], [0.178, -13.396, 13.157], [-6.328, -0.75, 13.176], [-1.08, -0.26, 13.476], [-6.092, -3.384, 13.827], [0.084, -10.666, 13.649], [-2.671, -6.88, 14.373], [-0.26, -5.259, 15.481], [-3.609, -1.898, 15.104], [-5.606, -8.867, 15.046], [-2.427, -12.258, 14.959], [1.562, -12.336, 15.948], [-1.226, -8.806, 16.144], [-7.546, -1.781, 16.017], [-4.223, -5.211, 16.517], [-1.029, -14.009, 17.244], [-3.954, -10.464, 17.084], [-1.813, -3.492, 17.52], [1.262, -7.022, 17.453], [-4.566, -2.708, 18.232], [-3.754, -13.14, 17.649], [-1.532, -6.297, 18.025], [1.295, -9.772, 17.763], [0.956, -4.425, 19.054], [-2.292, -0.848, 18.923], [-4.134, -8.02, 18.913], [-1.326, -11.397, 18.839], [2.668, -11.396, 19.83], [-0.155, -8.088, 20.141], [-6.569, -0.964, 19.9], [-2.927, -4.758, 20.249]]}}, {"contact_face": "(110)", "contact_strains_percent": [5.9, -5.1], "area_angstrom2": 111.6, "formula": "Ag25Ca34Ge118", "electron_barrier_eV": 0.46, "hole_barrier_eV": 0.19, "interface_energy_J_per_m2": -0.42, "rough_electron_barriers_at_the_semiconductors_upper_and_lower_faces_from_the_field_in_its_middle_eV": [0.64, 0.29], "k_mesh": [4, 2, 1], "largest_force_eV_per_angstrom": 0.031, "relaxation_settled": true, "thickest_mixed_layer_angstrom": 2.6, "contact_atoms": 59, "contact_atoms_over_3.6_angstrom_from_the_semiconductors": 27, "structure_from_the_learned_potential": {"lattice_angstrom": [[-8.027, 0.0, 0.0], [4.013, -13.902, 0.0], [-1.162, -5.978, 38.438]], "species": ["Ag", "Ag", "Ag", "Ag", "Ag", "Ag", "Ge", "Ag", "Ag", "Ag", "Ca", "Ca", "Ca", "Ca", "Ca", "Ca", "Ca", "Ca", "Ge", "Ge", "Ge", "Ge", "Ge", "Ge", "Ge", "Ge", "Ge", "Ge", "Ge", "Ge", "Ge", "Ge", "Ge", "Ge", "Ge", "Ge", "Ge", "Ge", "Ge", "Ge", "Ge", "Ge", "Ge", "Ge", "Ge", "Ge", "Ge", "Ge", "Ge", "Ge", "Ge", "Ge", "Ge", "Ge", "Ge", "Ge", "Ge", "Ge", "Ge", "Ge", "Ge", "Ge", "Ge", "Ge", "Ge", "Ge", "Ge", "Ge", "Ge", "Ge", "Ge", "Ge", "Ge", "Ge", "Ge", "Ge", "Ge", "Ge", "Ge", "Ge", "Ge", "Ge", "Ge", "Ge", "Ge", "Ge", "Ge", "Ge", "Ge", "Ge", "Ge", "Ge", "Ge", "Ge", "Ge", "Ge", "Ge", "Ge", "Ge", "Ge", "Ge", "Ge", "Ge", "Ge", "Ge", "Ge", "Ge", "Ge", "Ge", "Ge", "Ge", "Ge", "Ge", "Ge", "Ge", "Ge", "Ge", "Ge", "Ge", "Ge", "Ge", "Ge", "Ge", "Ge", "Ge", "Ge", "Ge", "Ge", "Ge", "Ge", "Ca", "Ca", "Ca", "Ge", "Ge", "Ge", "Ca", "Ca", "Ca", "Ca", "Ge", "Ge", "Ca", "Ag", "Ag", "Ca", "Ca", "Ag", "Ag", "Ag", "Ag", "Ag", "Ag", "Ca", "Ca", "Ca", "Ca", "Ca", "Ca", "Ca", "Ca", "Ag", "Ag", "Ag", "Ag", "Ag", "Ag", "Ag", "Ag", "Ca", "Ca", "Ca", "Ca", "Ca", "Ca", "Ca", "Ca"], "cartesian_positions_angstrom": [[-1.925, -10.602, -16.615], [-4.822, -7.099, -16.524], [-3.024, -0.244, -16.447], [0.497, -3.855, -16.26], [-0.134, -0.822, -16.103], [-2.141, -7.896, -16.209], [0.237, -6.566, -16.099], [-4.589, -4.274, -16.241], [0.715, -11.42, -16.086], [-2.151, -2.869, -16.006], [-1.893, -12.845, -14.482], [-4.128, -9.386, -14.398], [-0.03, -9.107, -14.142], [-1.98, -5.635, -14.114], [2.124, -12.872, -13.881], [-6.028, -5.754, -13.904], [-4.069, -2.311, -13.851], [0.003, -2.338, -13.649], [-3.91, -11.571, -12.141], [-0.018, -11.574, -12.125], [-2.066, -8.112, -12.116], [2.055, -8.159, -12.102], [-5.995, -1.06, -11.992], [-3.988, -4.654, -11.971], [-0.016, -4.676, -11.941], [-2.043, -1.167, -11.9], [2.047, -10.464, -11.162], [-1.98, -10.402, -11.11], [0.0, -7.026, -11.123], [-4.021, -6.981, -11.065], [-4.008, -13.849, -11.065], [-6.009, -3.45, -11.06], [-0.001, -13.829, -11.018], [-2.006, -3.496, -10.983], [2.022, -10.438, -8.669], [-1.992, -10.416, -8.636], [0.007, -6.983, -8.641], [-4.013, -6.966, -8.603], [-4.01, -13.886, -8.601], [-6.014, -3.473, -8.595], [0.005, -13.88, -8.568], [-2.002, -3.486, -8.541], [-4.01, -9.284, -7.798], [0.022, -9.288, -7.798], [-6.024, -5.804, -7.798], [-2.007, -12.723, -7.783], [-1.996, -5.821, -7.788], [2.017, -12.728, -7.782], [0.01, -2.305, -7.784], [-4.013, -2.307, -7.778], [0.0, -2.317, -5.325], [2.007, -12.744, -5.325], [0.0, -9.268, -5.325], [-4.013, -2.317, -5.325], [-2.007, -12.744, -5.325], [-4.013, -9.268, -5.325], [-6.02, -5.793, -5.325], [-2.007, -5.793, -5.325], [-6.02, -1.158, -4.506], [-4.013, -11.585, -4.506], [2.007, -8.11, -4.506], [-2.007, -1.158, -4.506], [0.0, -11.585, -4.506], [-2.007, -8.11, -4.506], [-4.013, -4.634, -4.506], [0.0, -4.634, -4.506], [-6.02, -1.158, -2.048], [-4.013, -11.585, -2.048], [2.007, -8.11, -2.048], [-2.007, -1.158, -2.048], [0.0, -11.585, -2.048], [-2.007, -8.11, -2.048], [-4.013, -4.634, -2.048], [0.0, -4.634, -2.048], [-4.013, 0.0, -1.229], [-2.007, -10.427, -1.229], [-4.013, -6.951, -1.229], [0.0, 0.0, -1.229], [2.007, -10.427, -1.229], [0.0, -6.951, -1.229], [-2.007, -3.476, -1.229], [-6.02, -3.476, -1.229], [-4.013, 0.0, 1.229], [-2.007, -10.427, 1.229], [-4.013, -6.951, 1.229], [0.0, 0.0, 1.229], [2.007, -10.427, 1.229], [0.0, -6.951, 1.229], [-2.007, -3.476, 1.229], [-6.02, -3.476, 1.229], [2.007, -12.744, 2.048], [0.0, -9.268, 2.048], [-2.007, -5.793, 2.048], [-2.007, -12.744, 2.048], [-4.013, -9.268, 2.048], [-6.02, -5.793, 2.048], [0.0, -2.317, 2.048], [-4.013, -2.317, 2.048], [2.007, -12.744, 4.506], [0.0, -9.268, 4.506], [-2.007, -5.793, 4.506], [-2.007, -12.744, 4.506], [-4.013, -9.268, 4.506], [-6.02, -5.793, 4.506], [0.0, -2.317, 4.506], [-4.013, -2.317, 4.506], [-4.013, -11.585, 5.325], [2.007, -8.11, 5.325], [0.0, -4.634, 5.325], [0.0, -11.585, 5.325], [-2.007, -8.11, 5.325], [-4.013, -4.634, 5.325], [-6.02, -1.158, 5.325], [-2.007, -1.158, 5.325], [-4.117, -11.622, 7.744], [1.916, -8.097, 7.75], [0.091, -4.621, 7.762], [-5.984, -1.089, 7.788], [-2.017, -1.078, 7.786], [-3.908, -4.646, 7.818], [-2.088, -8.117, 7.848], [0.002, -11.641, 7.852], [-5.908, -3.436, 8.58], [-2.127, -10.557, 8.655], [-8.034, -0.004, 8.706], [-0.01, -6.898, 8.731], [-1.807, -3.342, 8.704], [2.004, -10.35, 8.766], [-4.187, -6.981, 8.765], [-4.004, -0.047, 8.912], [-2.227, -5.733, 10.381], [-0.17, -9.226, 10.555], [2.21, -12.568, 10.671], [-5.876, -3.401, 11.029], [-2.258, -11.258, 11.077], [-0.492, -3.281, 11.125], [-6.396, -0.286, 11.148], [-4.129, -8.998, 11.18], [0.871, -6.03, 11.634], [-3.122, -2.076, 11.725], [-1.64, -7.544, 12.754], [-0.866, -0.271, 13.011], [-4.12, -6.046, 13.47], [-1.409, -4.717, 13.509], [-4.184, -11.549, 13.329], [-7.119, -2.689, 13.603], [-1.161, -10.598, 13.621], [1.491, -8.214, 13.647], [1.176, -12.764, 13.908], [-4.737, -0.839, 14.233], [-3.706, -8.93, 14.448], [-2.003, -1.971, 14.699], [1.21, -5.46, 14.827], [-1.219, -7.126, 15.7], [-4.346, -3.54, 15.922], [1.97, -10.5, 15.782], [-7.464, 0.171, 15.663], [-3.393, 0.001, 16.84], [-2.478, -10.375, 17.068], [-0.464, -3.615, 16.881], [-5.311, -7.153, 16.927], [3.149, -12.239, 18.069], [0.206, -8.844, 17.999], [-5.956, -1.83, 17.811], [-2.839, -5.369, 17.96], [-5.101, -9.541, 18.844], [-0.071, -6.107, 18.583], [-2.06, -13.051, 18.424], [-3.047, -2.611, 18.507], [-2.478, -7.812, 19.685], [-5.586, -4.394, 19.602], [0.496, -11.39, 19.75], [-0.53, -0.936, 19.568], [-4.511, -0.958, 20.605], [-3.281, -11.346, 20.681], [-1.686, -4.243, 20.833], [1.336, -7.711, 20.9]]}, "structure_relaxed_in_r2scan": {"lattice_angstrom": [[-8.027, 0.0, 0.0], [4.013, -13.902, 0.0], [-1.156, -5.978, 38.429]], "species": ["Ag", "Ag", "Ag", "Ag", "Ag", "Ag", "Ge", "Ag", "Ag", "Ag", "Ca", "Ca", "Ca", "Ca", "Ca", "Ca", "Ca", "Ca", "Ge", "Ge", "Ge", "Ge", "Ge", "Ge", "Ge", "Ge", "Ge", "Ge", "Ge", "Ge", "Ge", "Ge", "Ge", "Ge", "Ge", "Ge", "Ge", "Ge", "Ge", "Ge", "Ge", "Ge", "Ge", "Ge", "Ge", "Ge", "Ge", "Ge", "Ge", "Ge", "Ge", "Ge", "Ge", "Ge", "Ge", "Ge", "Ge", "Ge", "Ge", "Ge", "Ge", "Ge", "Ge", "Ge", "Ge", "Ge", "Ge", "Ge", "Ge", "Ge", "Ge", "Ge", "Ge", "Ge", "Ge", "Ge", "Ge", "Ge", "Ge", "Ge", "Ge", "Ge", "Ge", "Ge", "Ge", "Ge", "Ge", "Ge", "Ge", "Ge", "Ge", "Ge", "Ge", "Ge", "Ge", "Ge", "Ge", "Ge", "Ge", "Ge", "Ge", "Ge", "Ge", "Ge", "Ge", "Ge", "Ge", "Ge", "Ge", "Ge", "Ge", "Ge", "Ge", "Ge", "Ge", "Ge", "Ge", "Ge", "Ge", "Ge", "Ge", "Ge", "Ge", "Ge", "Ge", "Ge", "Ge", "Ge", "Ge", "Ge", "Ca", "Ca", "Ca", "Ge", "Ge", "Ge", "Ca", "Ca", "Ca", "Ca", "Ge", "Ge", "Ca", "Ag", "Ag", "Ca", "Ca", "Ag", "Ag", "Ag", "Ag", "Ag", "Ag", "Ca", "Ca", "Ca", "Ca", "Ca", "Ca", "Ca", "Ca", "Ag", "Ag", "Ag", "Ag", "Ag", "Ag", "Ag", "Ag", "Ca", "Ca", "Ca", "Ca", "Ca", "Ca", "Ca", "Ca"], "cartesian_positions_angstrom": [[-1.934, -10.604, -16.626], [-4.81, -7.078, -16.534], [-3.012, -0.24, -16.46], [0.516, -3.844, -16.257], [-0.099, -0.852, -16.119], [-2.135, -7.918, -16.216], [0.227, -6.567, -16.121], [-4.596, -4.27, -16.251], [0.699, -11.427, -16.069], [-2.148, -2.876, -16.01], [-1.88, -12.863, -14.552], [-4.158, -9.398, -14.436], [-0.051, -9.106, -14.136], [-1.985, -5.628, -14.127], [2.148, -12.897, -13.892], [-6.034, -5.766, -13.913], [-4.085, -2.303, -13.876], [-0.003, -2.348, -13.662], [-3.918, -11.569, -12.104], [-0.019, -11.584, -12.112], [-2.072, -8.109, -12.101], [2.046, -8.167, -12.073], [-6.002, -1.073, -11.972], [-4.0, -4.644, -11.964], [-0.012, -4.681, -11.924], [-2.045, -1.175, -11.89], [2.036, -10.472, -11.145], [-1.978, -10.402, -11.104], [-0.008, -7.032, -11.11], [-4.027, -6.975, -11.07], [-4.014, -13.856, -11.063], [-6.016, -3.452, -11.056], [-0.005, -13.839, -11.021], [-2.008, -3.502, -10.99], [2.017, -10.437, -8.656], [-1.996, -10.419, -8.627], [0.007, -6.976, -8.632], [-4.018, -6.96, -8.607], [-4.013, -13.893, -8.598], [-6.016, -3.474, -8.597], [0.002, -13.888, -8.568], [-2.005, -3.486, -8.549], [-4.013, -9.278, -7.798], [0.016, -9.281, -7.796], [-6.024, -5.798, -7.796], [-2.01, -12.727, -7.784], [-2.0, -5.816, -7.789], [2.013, -12.731, -7.782], [0.007, -2.31, -7.785], [-4.016, -2.312, -7.778], [0.0, -2.317, -5.325], [2.007, -12.744, -5.325], [0.0, -9.268, -5.325], [-4.013, -2.317, -5.325], [-2.007, -12.744, -5.325], [-4.013, -9.268, -5.325], [-6.02, -5.793, -5.325], [-2.007, -5.793, -5.325], [-6.02, -1.158, -4.506], [-4.013, -11.585, -4.506], [2.007, -8.11, -4.506], [-2.007, -1.158, -4.506], [0.0, -11.585, -4.506], [-2.007, -8.11, -4.506], [-4.013, -4.634, -4.506], [0.0, -4.634, -4.506], [-6.02, -1.158, -2.048], [-4.013, -11.585, -2.048], [2.007, -8.11, -2.048], [-2.007, -1.158, -2.048], [0.0, -11.585, -2.048], [-2.007, -8.11, -2.048], [-4.013, -4.634, -2.048], [0.0, -4.634, -2.048], [-4.013, 0.0, -1.229], [-2.007, -10.427, -1.229], [-4.013, -6.951, -1.229], [0.0, 0.0, -1.229], [2.007, -10.427, -1.229], [0.0, -6.951, -1.229], [-2.007, -3.476, -1.229], [-6.02, -3.476, -1.229], [-4.013, 0.0, 1.229], [-2.007, -10.427, 1.229], [-4.013, -6.951, 1.229], [0.0, 0.0, 1.229], [2.007, -10.427, 1.229], [0.0, -6.951, 1.229], [-2.007, -3.476, 1.229], [-6.02, -3.476, 1.229], [2.007, -12.744, 2.048], [0.0, -9.268, 2.048], [-2.007, -5.793, 2.048], [-2.007, -12.744, 2.048], [-4.013, -9.268, 2.048], [-6.02, -5.793, 2.048], [0.0, -2.317, 2.048], [-4.013, -2.317, 2.048], [2.007, -12.744, 4.506], [0.0, -9.268, 4.506], [-2.007, -5.793, 4.506], [-2.007, -12.744, 4.506], [-4.013, -9.268, 4.506], [-6.02, -5.793, 4.506], [0.0, -2.317, 4.506], [-4.013, -2.317, 4.506], [-4.013, -11.585, 5.325], [2.007, -8.11, 5.325], [0.0, -4.634, 5.325], [0.0, -11.585, 5.325], [-2.007, -8.11, 5.325], [-4.013, -4.634, 5.325], [-6.02, -1.158, 5.325], [-2.007, -1.158, 5.325], [-4.11, -11.631, 7.745], [1.935, -8.096, 7.751], [0.077, -4.608, 7.758], [-5.988, -1.091, 7.788], [-2.023, -1.076, 7.773], [-3.93, -4.647, 7.824], [-2.081, -8.11, 7.848], [0.001, -11.638, 7.85], [-5.928, -3.433, 8.6], [-2.128, -10.555, 8.662], [-8.045, -0.011, 8.698], [0.009, -6.887, 8.706], [-1.827, -3.34, 8.693], [2.009, -10.352, 8.739], [-4.182, -6.976, 8.774], [-3.995, -0.042, 8.908], [-2.196, -5.746, 10.364], [-0.178, -9.216, 10.508], [2.239, -12.56, 10.665], [-5.859, -3.376, 11.054], [-2.244, -11.229, 11.105], [-0.503, -3.195, 11.13], [-6.392, -0.268, 11.127], [-4.126, -8.993, 11.178], [0.887, -6.016, 11.593], [-3.135, -2.029, 11.686], [-1.589, -7.535, 12.757], [-0.852, -0.313, 12.982], [-4.102, -6.034, 13.454], [-1.39, -4.71, 13.499], [-4.141, -11.584, 13.311], [-7.093, -2.692, 13.599], [-1.125, -10.596, 13.638], [1.506, -8.148, 13.677], [1.213, -12.796, 13.928], [-4.759, -0.811, 14.197], [-3.719, -8.953, 14.453], [-2.032, -1.984, 14.67], [1.198, -5.483, 14.817], [-1.258, -7.134, 15.713], [-4.388, -3.53, 15.934], [1.987, -10.507, 15.808], [-7.495, 0.161, 15.674], [-3.406, 0.002, 16.832], [-2.478, -10.368, 17.078], [-0.495, -3.589, 16.872], [-5.306, -7.16, 16.944], [3.142, -12.246, 18.081], [0.221, -8.836, 17.971], [-5.96, -1.826, 17.828], [-2.856, -5.366, 17.955], [-5.109, -9.566, 18.83], [-0.088, -6.119, 18.554], [-2.093, -13.063, 18.418], [-3.093, -2.608, 18.49], [-2.473, -7.812, 19.666], [-5.61, -4.397, 19.598], [0.476, -11.38, 19.728], [-0.548, -0.943, 19.56], [-4.515, -0.966, 20.582], [-3.292, -11.35, 20.66], [-1.682, -4.247, 20.804], [1.371, -7.715, 20.87]]}}, {"contact_face": "(021)", "contact_strains_percent": [-2.3, -4.7], "area_angstrom2": 111.6, "formula": "Ag24Ca32Ge128", "electron_barrier_eV": 0.48, "hole_barrier_eV": 0.17, "interface_energy_J_per_m2": -0.34, "k_mesh": [4, 2, 1], "largest_force_eV_per_angstrom": 0.019, "relaxation_settled": true, "thickest_mixed_layer_angstrom": 0.0, "contact_atoms": 56, "contact_atoms_over_3.6_angstrom_from_the_semiconductors": 36, "structure_from_the_learned_potential": {"lattice_angstrom": [[8.027, 0.0, 0.0], [0.0, 13.902, 0.0], [3.992, 3.678, 39.421]], "species": ["Ag", "Ag", "Ag", "Ag", "Ag", "Ag", "Ag", "Ag", "Ca", "Ca", "Ca", "Ca", "Ca", "Ca", "Ca", "Ca", "Ge", "Ge", "Ge", "Ge", "Ge", "Ge", "Ge", "Ge", "Ge", "Ge", "Ge", "Ge", "Ge", "Ge", "Ge", "Ge", "Ge", "Ge", "Ge", "Ge", "Ge", "Ge", "Ge", "Ge", "Ge", "Ge", "Ge", "Ge", "Ge", "Ge", "Ge", "Ge", "Ge", "Ge", "Ge", "Ge", "Ge", "Ge", "Ge", "Ge", "Ge", "Ge", "Ge", "Ge", "Ge", "Ge", "Ge", "Ge", "Ge", "Ge", "Ge", "Ge", "Ge", "Ge", "Ge", "Ge", "Ge", "Ge", "Ge", "Ge", "Ge", "Ge", "Ge", "Ge", "Ge", "Ge", "Ge", "Ge", "Ge", "Ge", "Ge", "Ge", "Ge", "Ge", "Ge", "Ge", "Ge", "Ge", "Ge", "Ge", "Ge", "Ge", "Ge", "Ge", "Ge", "Ge", "Ge", "Ge", "Ge", "Ge", "Ge", "Ge", "Ge", "Ge", "Ge", "Ge", "Ge", "Ge", "Ge", "Ge", "Ge", "Ge", "Ge", "Ge", "Ge", "Ge", "Ge", "Ge", "Ge", "Ge", "Ge", "Ge", "Ge", "Ge", "Ge", "Ge", "Ge", "Ge", "Ge", "Ge", "Ge", "Ge", "Ge", "Ge", "Ge", "Ge", "Ge", "Ge", "Ca", "Ca", "Ca", "Ca", "Ca", "Ca", "Ca", "Ca", "Ag", "Ag", "Ag", "Ag", "Ag", "Ag", "Ag", "Ag", "Ca", "Ca", "Ca", "Ca", "Ca", "Ca", "Ca", "Ca", "Ag", "Ag", "Ag", "Ag", "Ag", "Ag", "Ag", "Ag", "Ca", "Ca", "Ca", "Ca", "Ca", "Ca", "Ca", "Ca"], "cartesian_positions_angstrom": [[6.03, 13.519, -16.445], [2.017, 13.519, -16.445], [0.013, 6.566, -16.387], [4.027, 6.565, -16.386], [4.026, 9.269, -15.746], [0.012, 9.27, -15.744], [6.031, 2.325, -15.692], [2.019, 2.325, -15.692], [2.017, 11.086, -14.398], [6.03, 11.086, -14.398], [0.012, 4.282, -14.146], [4.025, 4.282, -14.146], [0.009, 0.365, -14.122], [4.022, 0.365, -14.122], [2.022, 7.598, -14.098], [6.034, 7.599, -14.096], [0.011, 9.292, -12.242], [4.024, 9.293, -12.242], [6.03, 5.604, -12.03], [2.017, 5.604, -12.03], [6.032, 12.832, -12.01], [2.018, 12.832, -12.01], [0.009, 2.288, -11.892], [4.022, 2.288, -11.892], [4.024, 6.914, -11.211], [0.01, 6.914, -11.211], [2.018, 10.439, -11.18], [6.031, 10.438, -11.181], [4.024, 13.895, -10.967], [0.011, 13.895, -10.967], [2.015, 3.39, -10.959], [6.028, 3.39, -10.959], [4.019, 6.971, -8.7], [0.006, 6.971, -8.7], [2.013, 10.409, -8.68], [6.026, 10.409, -8.68], [4.019, 13.894, -8.538], [0.006, 13.894, -8.538], [2.012, 3.494, -8.536], [6.026, 3.494, -8.536], [6.026, 8.102, -7.821], [2.012, 8.102, -7.821], [0.006, 11.555, -7.802], [4.019, 11.555, -7.802], [4.019, 4.674, -7.78], [0.005, 4.674, -7.78], [2.012, 1.17, -7.759], [6.025, 1.17, -7.759], [6.02, 8.11, -5.325], [2.007, 8.11, -5.325], [8.027, 11.585, -5.325], [6.02, 1.158, -5.325], [4.013, 11.585, -5.325], [2.007, 1.158, -5.325], [8.027, 4.634, -5.325], [4.013, 4.634, -5.325], [0.0, 9.268, -4.506], [4.013, 9.268, -4.506], [2.007, 12.744, -4.506], [0.0, 2.317, -4.506], [6.02, 12.744, -4.506], [4.013, 2.317, -4.506], [2.007, 5.793, -4.506], [6.02, 5.793, -4.506], [8.027, 9.268, -2.048], [4.013, 9.268, -2.048], [2.007, 12.744, -2.048], [8.027, 2.317, -2.048], [6.02, 12.744, -2.048], [4.013, 2.317, -2.048], [2.007, 5.793, -2.048], [6.02, 5.793, -2.048], [2.007, 10.427, -1.229], [6.02, 10.427, -1.229], [4.013, 13.902, -1.229], [2.007, 3.476, -1.229], [0.0, 13.902, -1.229], [6.02, 3.476, -1.229], [4.013, 6.951, -1.229], [0.0, 6.951, -1.229], [2.007, 10.427, 1.229], [6.02, 10.427, 1.229], [4.013, 13.902, 1.229], [2.007, 3.476, 1.229], [8.027, 13.902, 1.229], [6.02, 3.476, 1.229], [4.013, 6.951, 1.229], [8.027, 6.951, 1.229], [4.013, 11.585, 2.048], [0.0, 11.585, 2.048], [6.02, 1.158, 2.048], [4.013, 4.634, 2.048], [2.007, 1.158, 2.048], [0.0, 4.634, 2.048], [6.02, 8.11, 2.048], [2.007, 8.11, 2.048], [4.013, 11.585, 4.506], [8.027, 11.585, 4.506], [6.02, 1.158, 4.506], [4.013, 4.634, 4.506], [2.007, 1.158, 4.506], [8.027, 4.634, 4.506], [6.02, 8.11, 4.506], [2.007, 8.11, 4.506], [6.02, 12.744, 5.325], [2.007, 12.744, 5.325], [0.0, 2.317, 5.325], [6.02, 5.793, 5.325], [4.013, 2.317, 5.325], [2.007, 5.793, 5.325], [0.0, 9.268, 5.325], [4.013, 9.268, 5.325], [6.016, 12.732, 7.759], [2.002, 12.731, 7.758], [4.007, 9.228, 7.779], [-0.006, 9.228, 7.779], [-0.004, 2.346, 7.802], [4.01, 2.346, 7.802], [6.014, 5.799, 7.819], [2.001, 5.799, 7.819], [2.0, 10.406, 8.535], [4.008, 0.008, 8.537], [-0.005, 0.008, 8.537], [6.013, 10.406, 8.535], [2.002, 3.492, 8.678], [6.015, 3.492, 8.678], [-0.007, 6.931, 8.696], [4.006, 6.931, 8.697], [1.994, 10.513, 10.957], [6.008, 10.513, 10.957], [4.002, 0.009, 10.966], [8.015, 0.009, 10.966], [1.998, 3.464, 11.179], [6.011, 3.464, 11.179], [4.003, 6.99, 11.207], [-0.011, 6.99, 11.207], [8.012, 11.612, 11.89], [3.999, 11.612, 11.89], [1.995, 1.068, 12.008], [6.008, 1.068, 12.008], [6.008, 8.297, 12.028], [1.995, 8.296, 12.028], [8.018, 4.61, 12.237], [4.004, 4.61, 12.238], [6.011, 6.3, 14.102], [1.997, 6.301, 14.104], [-0.006, 13.532, 14.122], [4.007, 13.532, 14.122], [8.012, 9.617, 14.155], [4.0, 9.617, 14.155], [1.997, 2.815, 14.4], [6.01, 2.814, 14.4], [6.012, 11.572, 15.698], [1.998, 11.572, 15.698], [4.003, 4.63, 15.753], [8.015, 4.63, 15.753], [4.006, 7.335, 16.39], [8.017, 7.335, 16.39], [6.013, 0.38, 16.446], [2.0, 0.38, 16.446], [8.018, 2.313, 17.778], [4.004, 2.313, 17.777], [1.998, 9.256, 17.721], [6.011, 9.257, 17.722], [8.018, 12.443, 17.98], [4.005, 12.443, 17.98], [1.997, 5.512, 18.0], [6.01, 5.512, 18.0], [8.017, 7.452, 19.334], [4.004, 7.452, 19.334], [1.998, 0.484, 19.334], [6.011, 0.484, 19.334], [8.018, 10.127, 20.092], [4.004, 10.127, 20.092], [1.997, 3.193, 20.088], [6.01, 3.193, 20.088], [8.015, 5.133, 21.444], [4.002, 5.133, 21.444], [1.998, 12.066, 21.426], [6.011, 12.066, 21.426], [8.016, 1.361, 21.645], [4.003, 1.36, 21.646], [1.998, 8.32, 21.703], [6.011, 8.32, 21.704]]}, "structure_relaxed_in_r2scan": {"lattice_angstrom": [[8.027, 0.0, 0.0], [0.0, 13.902, 0.0], [3.996, 3.734, 39.413]], "species": ["Ag", "Ag", "Ag", "Ag", "Ag", "Ag", "Ag", "Ag", "Ca", "Ca", "Ca", "Ca", "Ca", "Ca", "Ca", "Ca", "Ge", "Ge", "Ge", "Ge", "Ge", "Ge", "Ge", "Ge", "Ge", "Ge", "Ge", "Ge", "Ge", "Ge", "Ge", "Ge", "Ge", "Ge", "Ge", "Ge", "Ge", "Ge", "Ge", "Ge", "Ge", "Ge", "Ge", "Ge", "Ge", "Ge", "Ge", "Ge", "Ge", "Ge", "Ge", "Ge", "Ge", "Ge", "Ge", "Ge", "Ge", "Ge", "Ge", "Ge", "Ge", "Ge", "Ge", "Ge", "Ge", "Ge", "Ge", "Ge", "Ge", "Ge", "Ge", "Ge", "Ge", "Ge", "Ge", "Ge", "Ge", "Ge", "Ge", "Ge", "Ge", "Ge", "Ge", "Ge", "Ge", "Ge", "Ge", "Ge", "Ge", "Ge", "Ge", "Ge", "Ge", "Ge", "Ge", "Ge", "Ge", "Ge", "Ge", "Ge", "Ge", "Ge", "Ge", "Ge", "Ge", "Ge", "Ge", "Ge", "Ge", "Ge", "Ge", "Ge", "Ge", "Ge", "Ge", "Ge", "Ge", "Ge", "Ge", "Ge", "Ge", "Ge", "Ge", "Ge", "Ge", "Ge", "Ge", "Ge", "Ge", "Ge", "Ge", "Ge", "Ge", "Ge", "Ge", "Ge", "Ge", "Ge", "Ge", "Ge", "Ge", "Ge", "Ge", "Ge", "Ca", "Ca", "Ca", "Ca", "Ca", "Ca", "Ca", "Ca", "Ag", "Ag", "Ag", "Ag", "Ag", "Ag", "Ag", "Ag", "Ca", "Ca", "Ca", "Ca", "Ca", "Ca", "Ca", "Ca", "Ag", "Ag", "Ag", "Ag", "Ag", "Ag", "Ag", "Ag", "Ca", "Ca", "Ca", "Ca", "Ca", "Ca", "Ca", "Ca"], "cartesian_positions_angstrom": [[6.028, 13.526, -16.441], [2.015, 13.526, -16.441], [0.009, 6.58, -16.39], [4.022, 6.58, -16.39], [4.023, 9.263, -15.734], [0.01, 9.263, -15.734], [6.029, 2.313, -15.68], [2.017, 2.313, -15.68], [2.016, 11.063, -14.385], [6.03, 11.063, -14.385], [0.009, 4.279, -14.129], [4.023, 4.279, -14.128], [0.008, 0.365, -14.126], [4.022, 0.365, -14.126], [2.017, 7.578, -14.087], [6.03, 7.578, -14.086], [0.007, 9.286, -12.207], [4.02, 9.286, -12.207], [6.026, 5.612, -11.993], [2.013, 5.612, -11.993], [6.026, 12.822, -12.0], [2.013, 12.822, -12.0], [0.004, 2.291, -11.899], [4.018, 2.291, -11.899], [4.02, 6.92, -11.184], [0.006, 6.921, -11.184], [2.013, 10.433, -11.165], [6.026, 10.433, -11.165], [4.019, 13.89, -10.976], [0.006, 13.89, -10.976], [2.011, 3.384, -10.961], [6.025, 3.384, -10.961], [4.017, 6.96, -8.677], [0.004, 6.96, -8.677], [2.011, 10.416, -8.664], [6.024, 10.416, -8.664], [4.017, 13.897, -8.545], [0.004, 13.897, -8.545], [2.01, 3.483, -8.538], [6.023, 3.483, -8.538], [6.024, 8.106, -7.82], [2.01, 8.106, -7.82], [0.004, 11.565, -7.804], [4.017, 11.565, -7.804], [4.016, 4.658, -7.779], [0.003, 4.658, -7.779], [2.01, 1.164, -7.762], [6.024, 1.164, -7.762], [6.02, 8.11, -5.325], [2.007, 8.11, -5.325], [8.027, 11.585, -5.325], [6.02, 1.158, -5.325], [4.013, 11.585, -5.325], [2.007, 1.158, -5.325], [8.027, 4.634, -5.325], [4.013, 4.634, -5.325], [0.0, 9.268, -4.506], [4.013, 9.268, -4.506], [2.007, 12.744, -4.506], [0.0, 2.317, -4.506], [6.02, 12.744, -4.506], [4.013, 2.317, -4.506], [2.007, 5.793, -4.506], [6.02, 5.793, -4.506], [8.027, 9.268, -2.048], [4.013, 9.268, -2.048], [2.007, 12.744, -2.048], [8.027, 2.317, -2.048], [6.02, 12.744, -2.048], [4.013, 2.317, -2.048], [2.007, 5.793, -2.048], [6.02, 5.793, -2.048], [2.007, 10.427, -1.229], [6.02, 10.427, -1.229], [4.013, 13.902, -1.229], [2.007, 3.476, -1.229], [0.0, 13.902, -1.229], [6.02, 3.476, -1.229], [4.013, 6.951, -1.229], [0.0, 6.951, -1.229], [2.007, 10.427, 1.229], [6.02, 10.427, 1.229], [4.013, 13.902, 1.229], [2.007, 3.476, 1.229], [8.027, 13.902, 1.229], [6.02, 3.476, 1.229], [4.013, 6.951, 1.229], [8.027, 6.951, 1.229], [4.013, 11.585, 2.048], [0.0, 11.585, 2.048], [6.02, 1.158, 2.048], [4.013, 4.634, 2.048], [2.007, 1.158, 2.048], [0.0, 4.634, 2.048], [6.02, 8.11, 2.048], [2.007, 8.11, 2.048], [4.013, 11.585, 4.506], [8.027, 11.585, 4.506], [6.02, 1.158, 4.506], [4.013, 4.634, 4.506], [2.007, 1.158, 4.506], [8.027, 4.634, 4.506], [6.02, 8.11, 4.506], [2.007, 8.11, 4.506], [6.02, 12.744, 5.325], [2.007, 12.744, 5.325], [0.0, 2.317, 5.325], [6.02, 5.793, 5.325], [4.013, 2.317, 5.325], [2.007, 5.793, 5.325], [0.0, 9.268, 5.325], [4.013, 9.268, 5.325], [6.016, 12.736, 7.763], [2.003, 12.736, 7.763], [4.009, 9.241, 7.779], [-0.004, 9.241, 7.779], [-0.004, 2.334, 7.805], [4.009, 2.334, 7.805], [6.016, 5.793, 7.821], [2.002, 5.793, 7.821], [2.003, 10.416, 8.54], [4.009, 0.002, 8.548], [-0.004, 0.002, 8.548], [6.016, 10.416, 8.54], [2.002, 3.483, 8.667], [6.016, 3.483, 8.667], [-0.004, 6.939, 8.678], [4.009, 6.939, 8.678], [2.0, 10.511, 10.964], [6.014, 10.511, 10.964], [4.007, 0.006, 10.979], [8.02, 0.006, 10.979], [2.0, 3.463, 11.168], [6.013, 3.463, 11.168], [4.006, 6.976, 11.186], [-0.007, 6.976, 11.186], [8.021, 11.604, 11.902], [4.007, 11.604, 11.902], [2.0, 1.073, 12.003], [6.013, 1.073, 12.003], [6.012, 8.283, 11.996], [1.999, 8.283, 11.996], [8.019, 4.61, 12.21], [4.006, 4.61, 12.21], [6.01, 6.312, 14.089], [1.997, 6.312, 14.09], [-0.008, 13.525, 14.13], [4.005, 13.525, 14.13], [8.016, 9.612, 14.133], [4.003, 9.612, 14.133], [1.997, 2.826, 14.39], [6.01, 2.826, 14.39], [6.011, 11.57, 15.685], [1.997, 11.57, 15.685], [4.004, 4.621, 15.74], [8.017, 4.621, 15.74], [4.005, 7.302, 16.395], [8.018, 7.302, 16.395], [6.012, 0.354, 16.446], [1.998, 0.354, 16.446], [8.018, 2.304, 17.765], [4.005, 2.304, 17.765], [1.998, 9.237, 17.717], [6.011, 9.237, 17.718], [8.018, 12.434, 17.963], [4.004, 12.434, 17.963], [1.998, 5.499, 17.99], [6.011, 5.499, 17.99], [8.018, 7.465, 19.312], [4.004, 7.465, 19.313], [1.998, 0.504, 19.316], [6.01, 0.504, 19.316], [8.018, 10.137, 20.108], [4.004, 10.137, 20.108], [1.998, 3.195, 20.102], [6.011, 3.195, 20.102], [8.018, 5.17, 21.456], [4.004, 5.17, 21.456], [1.998, 12.106, 21.43], [6.011, 12.106, 21.43], [8.017, 1.4, 21.654], [4.004, 1.4, 21.655], [1.998, 8.369, 21.702], [6.011, 8.37, 21.703]]}}], "notes_on_the_results": {"notes": ["at hole barriers under 0.02 eV the Fermi level is inside r²SCAN's own valence band, whose holes may hold the barrier up", "in 3 of its 4 cells the two crystals have mixed, so the interface isn't abrupt: the barrier there is that of the mixed layer found, and not of the contact's own crystal and face, and the interface energy includes the heat of that reaction, as far as this thin cell and short search let it go", "the search could add or remove atoms at the chemical potentials given, as if from a reservoir, and the interface energy includes what that gained; had the two crystals been their only source, with pure elements left over, the same cells would give −0.25 J/m², or less if those elements reacted in turn"]}, "run_times": ["structure search with the learned potential PET-MAD, 6 runs (162 to 192 atoms): 700 to 1,046 s each on 16 vCPUs (AMD EPYC).", "r²SCAN relaxation in our DFT code (162 atoms): 353 s on 16 vCPUs (AMD EPYC).", "r²SCAN single point in our DFT code (162 atoms): 259 s on 60 vCPUs (AMD EPYC).", "r²SCAN relaxation in our DFT code, 3 runs (174 to 184 atoms): 128 to 137 s each on 60 vCPUs (AMD EPYC).", "r²SCAN single point in our DFT code, 3 runs (174 to 184 atoms): 122 to 182 s each on 60 vCPUs (AMD EPYC, Intel Xeon)."]}